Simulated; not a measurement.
{"formula": "K3AsF6", "space_group": "P2_1/c", "property": "spin–orbit splittings at the band edges", "method": {"name": "r²SCAN with spin–orbit coupling", "program": "dft", "known_error": "In our tests on 11 semiconductors with no atom heavier than tellurium, r²SCAN's split-off energies were typically 5% under the measured ones (in Carrier and Wei, arXiv:cond-mat/0403409), while its gaps are usually too narrow, and its spin splittings have had only one test against measurement (Sakano et al., arXiv:1205.3005)."}, "notes": ["The bands, and so the gap, were made self-consistent with spin–orbit coupling, with no atom moved.", "The crystal has an inversion, which with time reversal keeps every level twofold, so no band's spins are split.", "Coordinates of k are in the reciprocal axes of the conventional cell.", "The remaining notes are on the crystal's structure and ground state.", "The gap of a halide in r²SCAN is typically 25 to 35% too narrow, by our tests."], "caution": "The crystal's structure or ground state is in some doubt; see the notes after the results.", "values": {"r²SCAN_gap_without_the_coupling_eV": 5.07, "r²SCAN_gap_with_the_coupling_eV": 5.04, "valence_top_at": "zone-boundary point k = (0, 0.5, 0.5)", "conduction_bottom_at": "zone-boundary point k = (0, 0.5, 0.5)", "valence_spin_splitting_meV": 0, "valence_spin_splitting_coefficient_α_eV_Å": 0, "conduction_spin_splitting_meV": 0, "conduction_spin_splitting_coefficient_α_eV_Å": 0}, "structure": {"cell": {"a": 6.163, "b": 6.452, "c": 10.692, "beta": 124.78}, "sites": [["K", "2a", 0, 0, 0], ["K", "4e", 0.2284, 0.0571, 0.747], ["As", "2d", 0.5, 0, 0.5], ["F", "4e", 0.1829, 0.176, 0.4524], ["F", "4e", 0.2655, 0.7375, 0.4333], ["F", "4e", 0.3887, 0.0497, 0.2808]], "relaxed_in": "r²SCAN", "starting_structure": "a calculated one from the Open Quantum Materials Database"}, "ground_state": {"method": "r²SCAN", "program": "dft", "energy_above_hull_meV_per_atom": 71, "magnetic_order": "none"}, "notes_on_the_results": {"notes": ["Without the coupling, neither edge is a threefold level that lies clear of the other bands, so no split-off energy is given.", "The remaining notes are on the crystal's structure and ground state.", "Learned potentials relaxed some other structures of this formula and put them higher, and DFT didn't calculate them, so one may still be lower."]}, "run_times": {"this_property": ["r²SCAN+SOC single point with band energies (20 atoms, 36 k-points, with a search for the band edges over many further k-points): 26 s on 16 vCPUs (Intel Xeon)."]}}